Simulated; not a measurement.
{"formula": "Ba6Ga2NF", "space_group": "Fm-3m", "property": "plasma frequency and Fermi velocity", "method": {"name": "r²SCAN+rVV10", "program": "The DFT code and BoltzTraP2 26.3.1", "known_error": "In our tests on 28 metals, its plasma frequencies missed the measured ones by 13% in the median and were mostly too high, most of all in the magnets Fe and FeSn, at 1.7 and 2.6 times the measured."}, "notes": ["BoltzTraP2 interpolated the bands from 413 irreducible k-points. The sums over the Fermi surface are at 300 K, without spin–orbit coupling. The plasma frequency is Drude's, unscreened. All electrons are taken to have one mean free path λ, which isn't calculated. Correlations that make electrons heavier are left out.", "These are the figures of the magnetic order that is given, and can change much with that order."], "caution": "The crystal's structure or ground state is in some doubt; see the notes after the results.", "structure": {"cell": {"a": 10.932}, "sites": [["Ba", "24e", 0.2427, 0, 0], ["Ga", "8c", 0.25, 0.25, 0.25], ["N", "4a", 0, 0, 0], ["F", "4b", 0.5, 0.5, 0.5]], "relaxed_in": "r²SCAN+rVV10", "starting_structure": "a calculated one from the Alexandria database"}, "values": {"plasma_frequency_eV": 2.28, "rms_fermi_velocity_1e5_m_per_s": 3.31, "resistivity_times_mean_free_path_1e-16_ohm_m2": 33.5, "spin_polarisation_of_current_percent": -67}, "ground_state": {"method": "r²SCAN+rVV10", "program": "dft", "energy_above_hull_meV_per_atom": 32, "magnetic_order": "ferromagnetic", "kind_of_order_is_decided_in_this_method": false}, "notes_on_the_results": {"notes": ["The mean plasma frequency is 0.92 eV for the majority spin and 2.08 eV for the minority spin, which add in squares. In these sums the two spins have 0.16 and 0.43 states per eV and atom, with root-mean-square velocities of 2.56 and 3.55 × 10⁵ m/s. With one relaxation time, the current's spin polarisation is 67%, in favour of the minority spin.", "The remaining notes are on the crystal's structure and ground state.", "The magnetic order is undecided, since the lowest states are too close to rank with confidence. DFT often gives a metal weak moments that the real one lacks, so this one's may not be real."]}, "run_times": {"this_property": ["r²SCAN+rVV10 single point with band energies, 9 runs (10 atoms, 7×7×7 k-mesh, spin-polarised): from 16 s (bands at 16 k-points) to 45 s (bands at 320 k-points) on 16 vCPUs (AMD EPYC), summing to 4.5 min.", "BoltzTraP2, band interpolation and Boltzmann transport, 5 runs (10 atoms, 15 bands): from 4 s (16 irreducible k-points) to 9 s (413 irreducible k-points) on 4 vCPUs (AMD EPYC), summing to 27 s.", "Together these used 73 vCPU-minutes."]}}